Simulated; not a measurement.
{"subject": "A step of wet etching: the Si–N bond of Si(SiH₃)₃–NHSiH₃, attacked in water by H₃PO₄, with 3 further water molecules", "context": "The cluster is a free molecule that stands for one site of silicon-rich nitride, with no lattice to hold it. The etchant is met in hot phosphoric acid. Clusters and etchants are crossed systematically, so this needn't be a workable etch, and one step's rate isn't a film's etch rate.", "cluster_smiles": "[SiH3][Si:1]([SiH3])([SiH3])[NH:2][SiH3]", "etchant_smiles": "[OH:3]P(O)(O)=O", "numbered_atoms": "1 is the centre, 2 leaves it, and 3 or an atom like it attacks. Protons on N, O, S and halogens are free to move, so the names are of the starting forms.", "total_charge": 0, "method": {"search": "A learned potential (OrbMol-v2), with a correction for the solvent that we fitted to DFT, searched at random for the complexes, intermediates and saddles, with protons passing directly or by way of the other molecules. It kept only paths on which the named etchant breaks the named bond, though a water may bind the centre too, and which leave the cluster's other bonds whole. So an attack by another of the molecules, on another bond or on a capping group may be faster. Most of that search ran on a quicker network that we taught to copy the potential, which then refined the lowest. All structures are closed shells, so no path by way of radicals, or of the solid's own electrons and holes, was searched.", "structures_and_vibrations": "B3LYP-D4 in PySCF, in a C-PCM continuum of water with SMD's radii (but at least 2 Å for metals), then converged the lowest candidates, followed each saddle downhill to both its ends by relaxations in short steps, and gave the vibrations, by differences of its forces. Its basis is def2-SVP on H to F, and def2-TZVP on heavier atoms without the main groups' f functions, with diffuse functions on N, chalcogens and halogens. Every structure, vibration and energy here is from DFT or beyond. ", "energies": "Final energies are single points by PySCF, in the def2-TZVPD basis with density fitting, in SMD's continuum of water at 25 °C, with SMD18's radii for Br and I and at least 2 Å for each metal. Elements past Kr have def2's scalar-relativistic core potentials, and there is no other relativity, no spin–orbit coupling and no counterpoise correction. The second continuum is C-PCM, with 1.2 times the van der Waals radii (1.32 Å for H, and at least 2.4 Å for metals) and no surface tensions. The values in a vacuum are on the same structures. There most ions with two or more negative charges don't bind their last electrons, which only the basis holds in. CCSD(T) is a composite estimate of its basis limit in a vacuum, with ωB97M-V's solvation energy added: Hartree–Fock in quadruple zeta, MP2's correlation extrapolated from triple and quadruple zeta (both by PySCF), and Psi4's DLPNO-CCSD(T) less its local MP2 in triple zeta, with its normal cut-offs, but for a tight one on pairs and looser ones on triples. The bases are jun-cc-pV(n+d)Z for H, B to F and Al to Cl, cc-pwCVnZ for the d block, and aug-cc-pwCVnZ less its highest diffuse shell for the heavier p block, with core potentials from Cu on. The d block's outer cores and the heavier p block's d shells are correlated, and other cores are frozen. On 14 small reactions of ours, the local approximation was 0.014 eV (0.6% of their mean size) from canonical CCSD(T) on average, and at most 0.04 eV (3%), and bound every complex a little too weakly.", "charges_and_bond_orders": "Charges, Wiberg's bond orders (both in intrinsic atomic orbitals) and frontier levels are ωB97M-V's in SMD. Atoms are numbered by their lines in that point's own structure, and angles are in degrees.", "free_energies": "A free energy adds to each method's energy the zero-point and thermal terms of a rigid rotor and harmonic oscillator, with Grimme's free-rotor entropy for soft modes, at 1 mol/L. Each state is the lowest arrangement that was found for it, with no symmetry number or entropy of conformers, so values are for one bond. Changes of conformer and of hydrogen bonds, the moves of protons away from an intermediate's centre or within the reactants' and products' complexes, and a metal's uptake of water are all taken to be fast.", "barriers_and_rates": "The barrier is the largest rise in free energy along the path, from the separate reactants, their complex, or any intermediate that is reached before that rise's top. B3LYP-D4, with estimated thermal terms, judges which minima off the path are so reached. But where such a minimum seemed deep enough to raise the barrier, and its way in lay within about 30 kJ/mol of that top, ωB97M-V at 25 °C settles it for all methods. Every method's barrier is along the path that is lowest by ωB97M-V, which needn't be its own lowest. Rates are Eyring's, with no tunnelling or recrossing. The continuum is that of pure water at 25 °C at every temperature, which is a rough stand-in for a hot or concentrated bath, and its own entropy is counted in the energy. Bringing molecules together costs a gas's entropy here, so a barrier from the separate reactants probably grows too fast with temperature, by roughly 15 kJ/mol in 100 K, and these rates give no reliable activation energy."}, "known_errors": "These calculations missed their check against measurements, in every method. On 31 measured rates of molecules in water, ωB97M-V's barriers are 13 kJ/mol (17%) off on average, which is over a hundredfold in rate. It orders 49 of 53 clearly different pairs of molecules' rates rightly, but its differences are about as far off as the measured ones are large. Against 19 etch rates of Si, Ge and their compounds, each taken as one site's barrier, it's 27 kJ/mol (30%) off, and orders only 16 of 21 clear pairs rightly, so it doesn't predict selectivities. Its 22 activation energies are 30 kJ/mol (51%) too low on average. No molecule tested an oxidation, fluoride's attack on Si, or any bond of Si or Ge but Si–O, and nothing tested HfO₂, ZrO₂, a low-k film or any III–V compound but AlN. For Si–N bonds, ωB97M-V's barriers are 38 kJ/mol (40%) too low on average against six etch rates of silicon nitride, and they wrongly make it faster than silica in dilute HF. In our own tests, three new searches in place of the one, with an earlier and less thorough way of following them up, moved 102 barriers by 4 kJ/mol (6%) on average, 13 of them by over 10, and by at most 26. Converging and vibrating the structures again in a triple-zeta basis on every atom moved 21 smaller cases' barriers by 1.2 kJ/mol (1.4%) on average, and by at most 4. The forces leave out the grid's response. Adding it, on a finer grid, moved 34 structures' free energies by 0.3 kJ/mol on average (0.4% of a typical barrier), and by at most 3.", "separate_reactants": {"about": "The zero of every level is the cluster alone at 1 mol/L, and the etchant together with its waters at 1 mol/L, each in the continuum.", "cluster": {"centre": "Si3", "centre's_charge": 0.42, "centre's_neighbours": [{"atoms": "Si3–N2", "group": "NH(Si), which leaves", "length_ang": 1.745, "bond_order": 0.82, "charge": -1.16, "hydrogen_bonds_accepted": 0}, {"atoms": "Si3–Si4", "group": "SiH₃", "length_ang": 2.355, "bond_order": 0.95, "charge": 0.36, "angle_from_the_leaving_atom": 111}, {"atoms": "Si3–Si5", "group": "SiH₃", "length_ang": 2.349, "bond_order": 0.98, "charge": 0.38, "angle_from_the_leaving_atom": 111}, {"atoms": "Si3–Si6", "group": "SiH₃", "length_ang": 2.351, "bond_order": 0.96, "charge": 0.38, "angle_from_the_leaving_atom": 110}], "highest_filled_eV": -8.79, "lowest_empty_eV": 0.885}, "etchant_with_its_waters": {"molecules": "H₃PO₄ + 3 H₂O", "highest_filled_eV": -11.023, "imaginary_modes_counted_as_real_per_cm": ["14i"]}}, "mechanism": "direct: no adduct of the new group was found to lie on the path", "lowest_path_found": [{"point": "the reactants' complex", "molecules": "Si₅H₁₄N⁺ + H₂PO₄⁻ + 3 H₂O", "free_energy_at_25_C_kJ_per_mol": {"ωB97M-V": 29.2, "PBE0-D3(BJ)": 19.6, "r²SCAN-D4": 24.9, "LC-ωPBE-D3(BJ)": 21.0, "ωB97M-V in C-PCM": 34.2}, "energy_without_thermal_terms_by_ωB97M-V_kJ_per_mol": -38.0, "centre": "Si2", "centre's_charge": 0.3, "centre's_neighbours": [{"atoms": "Si2–N5", "group": "NH₂(Si), which leaves", "length_ang": 1.846, "bond_order": 0.69, "charge": -0.95, "hydrogen_bonds_accepted": 0}, {"atoms": "Si2–Si1", "group": "SiH₃", "length_ang": 2.351, "bond_order": 0.98, "charge": 0.42, "angle_from_the_leaving_atom": 107}, {"atoms": "Si2–Si3", "group": "SiH₃", "length_ang": 2.349, "bond_order": 0.98, "charge": 0.41, "angle_from_the_leaving_atom": 109}, {"atoms": "Si2–Si4", "group": "SiH₃", "length_ang": 2.349, "bond_order": 0.98, "charge": 0.42, "angle_from_the_leaving_atom": 107}], "imaginary_modes_counted_as_real_per_cm": ["10i"]}, {"point": "held point 1", "what": "No lower saddle was found for this part, in which Si2–O7 forms and Si2–N5 breaks. In its place this is the structure relaxed with Si2–O7 held apart, from which DFT falls to the bonded side when it's let go.", "force_left_on_that_bond_eV_per_ang": 0.02, "free_energy_at_25_C_kJ_per_mol": {"ωB97M-V": 56.5, "PBE0-D3(BJ)": 62.0, "r²SCAN-D4": 65.2, "LC-ωPBE-D3(BJ)": 52.4, "ωB97M-V in C-PCM": 74.4}, "energy_without_thermal_terms_by_ωB97M-V_kJ_per_mol": -18.2, "centre": "Si2", "centre's_charge": 0.29, "centre's_neighbours": [{"atoms": "Si2–N5", "group": "NH₂(Si), which leaves", "length_ang": 1.92, "bond_order": 0.62, "charge": -0.9, "hydrogen_bonds_accepted": 0}, {"atoms": "Si2–Si1", "group": "SiH₃", "length_ang": 2.349, "bond_order": 0.98, "charge": 0.43, "angle_from_the_leaving_atom": 102}, {"atoms": "Si2–Si3", "group": "SiH₃", "length_ang": 2.354, "bond_order": 0.98, "charge": 0.44, "angle_from_the_leaving_atom": 102}, {"atoms": "Si2–Si4", "group": "SiH₃", "length_ang": 2.35, "bond_order": 0.98, "charge": 0.43, "angle_from_the_leaving_atom": 102}, {"atoms": "Si2–O7", "group": "O(P)", "length_ang": 3.369, "bond_order": 0, "charge": -1.05, "hydrogen_bonds_accepted": 1, "angle_from_the_leaving_atom": 146}]}, {"point": "the products' complex", "molecules": "Si₄H₁₀PO₄⁻ + SiH₆N⁺ + 3 H₂O", "free_energy_at_25_C_kJ_per_mol": {"ωB97M-V": -22.7, "PBE0-D3(BJ)": -27.6, "r²SCAN-D4": -29.1, "LC-ωPBE-D3(BJ)": -26.4, "ωB97M-V in C-PCM": -20.9}, "energy_without_thermal_terms_by_ωB97M-V_kJ_per_mol": -94.8, "centre": "Si2", "centre's_charge": 0.47, "centre's_neighbours": [{"atoms": "Si2–N5", "group": "NH₃(Si), which leaves", "length_ang": 5.173, "bond_order": 0, "charge": -0.8, "hydrogen_bonds_accepted": 0}, {"atoms": "Si2–Si1", "group": "SiH₃", "length_ang": 2.349, "bond_order": 0.97, "charge": 0.39}, {"atoms": "Si2–Si3", "group": "SiH₃", "length_ang": 2.349, "bond_order": 0.97, "charge": 0.38}, {"atoms": "Si2–Si4", "group": "SiH₃", "length_ang": 2.35, "bond_order": 0.96, "charge": 0.37}, {"atoms": "Si2–O9", "group": "O(P)", "length_ang": 1.685, "bond_order": 0.69, "charge": -0.97, "hydrogen_bonds_accepted": 0}]}], "barrier": {"at_25_C_kJ_per_mol": {"ωB97M-V": 56.5, "PBE0-D3(BJ)": 62.0, "r²SCAN-D4": 65.2, "LC-ωPBE-D3(BJ)": 52.4, "ωB97M-V in C-PCM": 74.4}, "range_over_the_methods_kJ_per_mol": 22.0, "that_range_as_percent_of_ωB97M-V's_barrier": 39, "by_ωB97M-V_it_runs": "from the separate reactants to held point 1", "its_parts_by_ωB97M-V_kJ_per_mol": {"energy_in_a_vacuum": 51.0, "the_continuum": -69.1, "zero_point_energy": 15.1, "thermal_enthalpy": -1.5, "minus_T_times_entropy": 61.1}, "the_same_rise_by_the_structures'_B3LYP-D4_kJ_per_mol": 65.0}, "rates": [{"celsius": 25, "barrier_by_ωB97M-V_kJ_per_mol": 56.5, "log10_of_the_rate_per_second_with_1_mol_per_L_of_etchant": {"ωB97M-V": 2.9, "PBE0-D3(BJ)": 1.9, "r²SCAN-D4": 1.4, "LC-ωPBE-D3(BJ)": 3.6, "ωB97M-V in C-PCM": -0.2}, "log10_of_the_dilute_rate_constant_from_the_separate_reactants_by_ωB97M-V_L_per_mol_s": 2.9}, {"celsius": 80, "barrier_by_ωB97M-V_kJ_per_mol": 67.8, "log10_of_the_rate_per_second_with_1_mol_per_L_of_etchant": {"ωB97M-V": 2.8, "PBE0-D3(BJ)": 2.0, "r²SCAN-D4": 1.5, "LC-ωPBE-D3(BJ)": 3.4, "ωB97M-V in C-PCM": 0.2}}, {"celsius": 160, "barrier_by_ωB97M-V_kJ_per_mol": 84.1, "log10_of_the_rate_per_second_with_1_mol_per_L_of_etchant": {"ωB97M-V": 2.8, "PBE0-D3(BJ)": 2.1, "r²SCAN-D4": 1.8, "LC-ωPBE-D3(BJ)": 3.3, "ωB97M-V in C-PCM": 0.7}}], "net_reaction": {"about": "That bond's reaction with the neutral reagent, between separate molecules in the continuum with no explicit water, each at 1 mol/L but for water, which is pure. Against eight measured equilibria, ωB97M-V's net reactions are 28 kJ/mol (109%) too favourable for the four in which HF replaces a borate's OH, and 6 (47%) off on average for the rest.", "smiles": "O=P(O)(O)O + [SiH3]N[Si]([SiH3])([SiH3])[SiH3] >> N[SiH3] + O=P(O)(O)O[Si]([SiH3])([SiH3])[SiH3]", "free_energy_at_25_C_kJ_per_mol": {"ωB97M-V": -26.6, "PBE0-D3(BJ)": -21.3, "r²SCAN-D4": -25.3, "LC-ωPBE-D3(BJ)": -23.9, "CCSD(T)": -24.9, "ωB97M-V in C-PCM": -29.1}, "energy_without_thermal_terms_by_ωB97M-V_kJ_per_mol": -31.1}, "other_saddles_or_held_points": {"about": "These are the structures' own B3LYP-D4 energies, with no thermal terms, above the reactants' complex. None is on the paths above.", "list": [{"between": ["the products' complex", "an adduct"], "is_a_saddle": true, "energy_kJ_per_mol": 5.0, "changing_bonds_ang": ["Si–N 2.54"]}]}, "starts_in_the_search": 10266, "doubts": ["Some of these results are doubtful; see the notes after them."], "series": ["Si–NHSiH₃, with NH₂ or SiH₃ on the centre, in which what changes is the number of SiH₃ groups on the centre", "Si(SiH₃)₃–NHSiH₃ with each etchant"], "structures_ang": {"the separate cluster": ["Si -0.941 2.638 -0.330", "N -0.769 1.188 0.594", "Si 0.033 -0.312 0.204", "Si 2.087 -0.511 1.338", "Si 0.481 -0.467 -2.097", "Si -1.334 -2.131 0.796", "H -2.279 3.240 -0.095", "H 0.078 3.673 -0.004", "H -0.792 2.283 -1.761", "H -1.075 1.261 1.568", "H 3.019 0.579 0.936", "H 1.884 -0.416 2.810", "H 2.740 -1.815 1.044", "H 1.115 -1.794 -2.326", "H -0.758 -0.390 -2.915", "H 1.423 0.585 -2.562", "H -0.614 -3.415 0.575", "H -1.713 -2.051 2.234", "H -2.585 -2.147 -0.010"], "the reactants' complex": ["Si 1.108 1.786 0.831", "Si -0.890 0.735 1.488", "Si -0.482 -0.847 3.177", "Si -2.499 2.321 2.132", "N -1.547 -0.140 0.001", "Si -2.835 -1.401 0.157", "O 0.612 -1.058 -1.273", "P 1.016 -0.478 -2.609", "O 1.336 -1.775 -3.515", "O 2.394 0.303 -2.494", "O 0.044 0.426 -3.302", "O -1.970 1.682 -2.037", "O 4.239 -0.918 -1.066", "O 2.383 -2.402 0.252", "H 0.932 2.409 -0.503", "H 1.389 2.846 1.835", "H 2.239 0.830 0.805", "H 0.433 -1.903 2.675", "H -1.743 -1.468 3.655", "H 0.166 -0.117 4.296", "H -1.964 3.047 3.312", "H -3.779 1.663 2.493", "H -2.733 3.280 1.023", "H -1.843 0.595 -0.703", "H -2.226 -2.520 0.902", "H -3.953 -0.792 0.904", "H -3.219 -1.785 -1.215", "H -0.704 -0.576 -0.500", "H 1.605 -1.561 -4.425", "H 3.111 -0.156 -1.951", "H -1.207 1.286 -2.537", "H -1.672 2.565 -1.772", "H 3.670 -1.478 -0.476", "H 4.691 -0.297 -0.473", "H 2.222 -2.166 1.178", "H 1.675 -1.936 -0.262"], "held point 1": ["Si 0.796 0.266 1.869", "Si -0.750 1.198 0.367", "Si 0.133 2.873 -1.031", "Si -2.281 -0.197 -0.744", "N -1.894 2.203 1.537", "Si -2.834 1.294 2.827", "O 0.352 -1.864 -0.504", "P 1.168 -1.511 -1.713", "O 2.644 -2.103 -1.611", "O 1.350 0.099 -1.615", "O 0.654 -1.861 -3.078", "O 3.639 -2.499 0.808", "O 1.206 -3.579 1.371", "O -0.216 0.191 -4.658", "H 0.975 1.276 2.950", "H 0.279 -0.979 2.484", "H 2.099 0.036 1.213", "H 1.599 2.994 -0.850", "H -0.181 2.572 -2.449", "H -0.506 4.166 -0.663", "H -3.540 0.596 -0.841", "H -2.573 -1.438 0.008", "H -1.807 -0.488 -2.112", "H -2.561 2.735 0.955", "H -3.647 0.310 2.091", "H -3.645 2.295 3.544", "H -1.809 0.662 3.675", "H -1.329 2.937 1.994", "H 3.031 -2.178 -0.685", "H 1.765 0.485 -2.403", "H 3.748 -1.672 1.302", "H 2.817 -2.913 1.178", "H 0.801 -3.317 2.211", "H 0.826 -2.956 0.694", "H -0.396 0.917 -4.043", "H 0.086 -0.551 -4.077"], "the products' complex": ["Si 1.105 2.202 3.410", "Si -0.027 1.721 1.409", "Si -1.142 3.633 0.622", "Si -1.556 -0.022 1.796", "N -0.288 -3.146 -0.322", "Si -0.008 -4.148 -1.812", "O 1.857 0.831 -2.060", "P 1.357 0.096 -0.748", "O 1.162 1.296 0.293", "O -0.002 -0.539 -0.963", "O 2.460 -0.801 -0.280", "O -1.940 0.810 -2.253", "O 1.975 -2.927 1.310", "O 0.064 2.402 -3.157", "H 1.806 0.991 3.914", "H 2.110 3.279 3.203", "H 0.127 2.651 4.436", "H -1.992 3.316 -0.555", "H -0.163 4.683 0.232", "H -2.010 4.166 1.706", "H -2.539 -0.196 0.699", "H -2.307 0.338 3.032", "H -0.854 -1.306 2.044", "H 0.490 -3.251 0.379", "H -1.126 -3.853 -2.727", "H 0.012 -5.560 -1.384", "H 1.292 -3.699 -2.341", "H -0.274 -2.111 -0.563", "H -1.174 -3.351 0.158", "H -2.502 1.239 -1.590", "H 0.034 3.281 -2.749", "H -1.278 0.286 -1.729", "H 2.224 -2.139 0.758", "H 2.679 -3.577 1.163", "H -0.761 1.939 -2.855", "H 1.188 1.464 -2.478"]}, "notes_on_the_results": {"doubts": ["The highest point of the climb is held point 1, and no saddle, so the barrier is only a rough one."]}, "run_times": ["search by a learned potential (OrbMol-v2) plus a model of solvation (36 atoms): 1,040 s on 32 vCPUs (AMD EPYC).", "convergence of saddles, with the descents to their ends, by B3LYP-D4 in C-PCM water, in PySCF, 4 runs (36 atoms): 273 to 2,744 s each on 16 vCPUs (AMD EPYC, Intel Xeon).", "relaxation of the lowest candidates by B3LYP-D4 in C-PCM water, in PySCF, 2 runs (36 atoms): 669 to 1,234 s each on 16 vCPUs (AMD EPYC).", "vibrations by B3LYP-D4 in C-PCM water, in PySCF, 6 runs (36 atoms): 692 to 1,061 s each on 32 vCPUs (AMD EPYC, Intel Xeon).", "def2-TZVPD single points in PySCF, in four functionals in SMD water, and in ωB97M-V also in C-PCM and a vacuum, 4 runs (36 atoms): 1,325 to 1,552 s each on 8 vCPUs (AMD EPYC, Intel Xeon).", "search by a learned potential (OrbMol-v2) plus a model of solvation, 3 runs (17 to 20 atoms): 155 to 474 s each on 16 vCPUs (AMD EPYC, Intel Xeon).", "relaxation of the lowest candidates by B3LYP-D4 in C-PCM water, in PySCF, 2 runs (19 to 20 atoms): 248 to 424 s each on 8 vCPUs (AMD EPYC, Intel Xeon).", "vibrations by B3LYP-D4 in C-PCM water, in PySCF, 3 runs (17 to 20 atoms): 212 to 410 s each on 16 vCPUs (AMD EPYC, Intel Xeon).", "relaxation of the lowest candidates by B3LYP-D4 in C-PCM water, in PySCF, 3 runs (7 to 17 atoms): 19 to 276 s each on 4 vCPUs (AMD EPYC).", "search by a learned potential (OrbMol-v2) plus a model of solvation, 2 runs (7 to 8 atoms): 22 to 161 s each on 4 vCPUs (AMD EPYC).", "vibrations by B3LYP-D4 in C-PCM water, in PySCF, 2 runs (7 to 8 atoms): 32 to 79 s each on 4 vCPUs (AMD EPYC).", "def2-TZVPD single points in PySCF, in four functionals in SMD water, and in ωB97M-V also in C-PCM and a vacuum, 5 runs (7 to 20 atoms): 45 to 465 s each on 4 vCPUs (AMD EPYC)."]}